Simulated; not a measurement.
{"formula": "ScPSe2S2", "space_group": "P-1", "property": "spin–orbit splittings at the band edges", "method": {"name": "r²SCAN with spin–orbit coupling", "program": "dft", "known_error": "In our tests on 11 semiconductors with no atom heavier than tellurium, r²SCAN's split-off energies were typically 5% under the measured ones (in Carrier and Wei, arXiv:cond-mat/0403409), while its gaps are usually too narrow, and its spin splittings have had only one test against measurement (Sakano et al., arXiv:1205.3005)."}, "notes": ["The bands, and so the gap, were made self-consistent with spin–orbit coupling, with no atom moved.", "The crystal has an inversion, which with time reversal keeps every level twofold, so no band's spins are split.", "Coordinates of k are in the reciprocal axes of the conventional cell.", "The remaining notes are on the crystal's structure and ground state.", "The gap in r²SCAN+rVV10 is typically 20 to 30% too narrow, by our tests."], "values": {"r²SCAN_gap_without_the_coupling_eV": 1.49, "r²SCAN_gap_with_the_coupling_eV": 1.48, "valence_top_at": "near k = (−0.44, 0.06, 0.15)", "conduction_bottom_at": "near k = (0.09, 0.02, 0.27)", "valence_spin_splitting_meV": 0, "valence_spin_splitting_coefficient_α_eV_Å": 0, "conduction_spin_splitting_meV": 0, "conduction_spin_splitting_coefficient_α_eV_Å": 0}, "structure": {"cell": {"a": 6.354, "b": 6.606, "c": 6.871, "alpha": 86.88, "beta": 89.64, "gamma": 80.6}, "sites": [["Sc", "2i", 0.2081, 0.19, 0.062], ["P", "2i", 0.3057, 0.769, 0.8077], ["Se", "2i", 0.1092, 0.5264, 0.7731], ["Se", "2i", 0.4174, 0.2622, 0.3793], ["S", "2i", 0.0745, 0.0243, 0.7521], ["S", "2i", 0.406, 0.7862, 0.09]], "relaxed_in": "r²SCAN+rVV10", "starting_structure": "a calculated one from the Open Quantum Materials Database"}, "ground_state": {"method": "r²SCAN+rVV10", "program": "dft", "energy_above_hull_meV_per_atom": 5, "magnetic_order": "none"}, "notes_on_the_results": {"notes": ["Without the coupling, neither edge is a threefold level that lies clear of the other bands, so no split-off energy is given."]}, "run_times": {"this_property": ["r²SCAN single point (12 atoms, 36 k-points): 10 s on 4 vCPUs (AMD EPYC).", "r²SCAN single point (12 atoms, 144 k-points): 10 s on 16 vCPUs (AMD EPYC).", "r²SCAN single point with band energies, 2 runs (12 atoms, 36 k-points): 8 s (bands at 148 k-points) and 9 s (bands at 59 k-points) on 16 vCPUs (AMD EPYC).", "r²SCAN single point with band energies (12 atoms, 36 k-points, bands at 30 k-points): 13 s on 4 vCPUs (AMD EPYC).", "r²SCAN+SOC single point with band energies (12 atoms, 36 k-points, with a search for the band edges over many further k-points): 14 s on 16 vCPUs (AMD EPYC).", "Together these used 12 vCPU-minutes."]}}